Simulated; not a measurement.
{"series": "the O vacancy + H₂ → 2 H on its cations, at the vacancy that O102 leaves in a stack of amorphous HfO₂ on amorphous InGa₃Zn₂O₈, and in stacks made from the same glass, by the channel's share of In among In and Ga", "what_changes": "the channel's share of In among In and Ga, and with it the glass's own bonds and built-in field, as it rearranged when its cations were replaced. So a change between members is partly an accident of this small cell, and needn't have the sign of the mean over a film", "about": "These values are gathered from the members' own records, and the series may have further members that aren't given here. A pair of members is compared in the methods that have both. The methods disagree on it if two put it in opposite orders, each by more than any stated margin, and it's otherwise too close to tell if one is within that margin. Signs are counted likewise. A percentage is null where the mean size is within the margin. Agreement between methods doesn't show that they're right.", "quantities": [{"quantity": "the barrier from the start, in eV", "methods_and_checks": ["Plane-wave PAW DFT, with waves that fade out about a cutoff of 510 eV and end at 561, the one k-point (¼, ¼, ¼) and 0.01 eV of Gaussian smearing. A learned potential proposed each route, and r²SCAN and HSE06 each relaxed its ends and its elastic band, unless a member's note says otherwise. The other hybrids are single points on HSE06's path, and the other functionals on r²SCAN's. Each member has its own lowest route, so the partner atoms can differ, as well as what the series changes. A route has a start and an end. Each is this route's own local minimum, with the reactants or the products side by side, and their lowest form can lie well under it. A site alone was relaxed once from the clean stack's structure, with no search for lower forms. Against 10 measured activation energies of H₂'s reaction with dangling bonds and of the H's loss, with zero-point terms, HSE06 was 0.35 eV off on average (16% of their size). That missed our marks, but beat predicting no change between like cases. The others' mean misses were: HISS 0.36 eV (17%), r²SCAN 0.39 eV (18%). At the Si and Ge of a channel, its barriers counted from H₂ in the gas were on average 0.33 eV too low (21%), and its energies to free an H atom 0.48 eV too high (18%). Some of the measured barriers count from H₂ dissolved in the oxide, which could move that first error by 0.1 eV (6%) either way. Those are all in Si, SiGe, SiC or SiO₂, and no other material's, passivant's or step's energy was checked."], "members": [{"member": "25%: a vacancy of O, with amorphous InGa₃Zn₂O₈", "note": "In HSE06 and r²SCAN the start's H₂ is stretched, so it is bound to the site and not free.", "HSE06": 0.42, "HISS": 0.45, "r²SCAN": 0.38, "r²SCAN+rVV10": 0.38, "RPBE": 0.44}, {"member": "50%: a vacancy of O, with amorphous InGaZnO₄", "note": "The two paths differ in whether Ga10–O107 changes, so some of the functionals' spread may come from that.", "HSE06": 0.58, "HISS": 0.62, "r²SCAN": 0.51, "r²SCAN+rVV10": 0.51, "RPBE": 0.58}, {"member": "75%: a vacancy of O, with amorphous In₃GaZn₂O₈", "note": "The two paths differ in whether In27–O207, Zn49–O99, In13–O231, In27–O240, In32–O233, In36–O181, In36–O222 and Zn53–O99 change, so some of the functionals' spread may come from that.", "HSE06": 0.68, "HISS": 0.7, "r²SCAN": 0.64, "r²SCAN+rVV10": 0.65, "RPBE": 0.74}], "agreement": {"margin": 0.05, "all methods": {"on_each_member's_sign": {"agree": 3, "disagree": 0}, "on_each_pair's_order": {"agree": 3, "disagree": 0}}, "HISS against HSE06": {"on_each_member's_sign": {"agree": 3, "disagree": 0}, "on_each_pair's_order": {"agree": 3, "disagree": 0}, "mean_difference": 0.03, "mean_absolute_difference_as_percent_of_the_mean_size": 5.4, "mean_absolute_difference_in_changes_between_members_as_percent_of_their_mean_size": 7.7}, "r²SCAN against HSE06": {"on_each_member's_sign": {"agree": 3, "disagree": 0}, "on_each_pair's_order": {"agree": 3, "disagree": 0}, "mean_difference": -0.05, "mean_absolute_difference_as_percent_of_the_mean_size": 8.9, "mean_absolute_difference_in_changes_between_members_as_percent_of_their_mean_size": 11.5}, "r²SCAN+rVV10 against HSE06": {"on_each_member's_sign": {"agree": 3, "disagree": 0}, "on_each_pair's_order": {"agree": 3, "disagree": 0}, "mean_difference": -0.0467, "mean_absolute_difference_as_percent_of_the_mean_size": 8.3, "mean_absolute_difference_in_changes_between_members_as_percent_of_their_mean_size": 15.4}, "RPBE against HSE06": {"on_each_member's_sign": {"agree": 3, "disagree": 0}, "on_each_pair's_order": {"agree": 3, "disagree": 0}, "mean_difference": 0.0267, "mean_absolute_difference_as_percent_of_the_mean_size": 4.8, "mean_absolute_difference_in_changes_between_members_as_percent_of_their_mean_size": 23.1}}}, {"quantity": "the reverse barrier, in eV", "methods_and_checks": ["Plane-wave PAW DFT, with waves that fade out about a cutoff of 510 eV and end at 561, the one k-point (¼, ¼, ¼) and 0.01 eV of Gaussian smearing. A learned potential proposed each route, and r²SCAN and HSE06 each relaxed its ends and its elastic band, unless a member's note says otherwise. The other hybrids are single points on HSE06's path, and the other functionals on r²SCAN's. Each member has its own lowest route, so the partner atoms can differ, as well as what the series changes. A route has a start and an end. Each is this route's own local minimum, with the reactants or the products side by side, and their lowest form can lie well under it. A site alone was relaxed once from the clean stack's structure, with no search for lower forms. Against 10 measured activation energies of H₂'s reaction with dangling bonds and of the H's loss, with zero-point terms, HSE06 was 0.35 eV off on average (16% of their size). That missed our marks, but beat predicting no change between like cases. The others' mean misses were: HISS 0.36 eV (17%), r²SCAN 0.39 eV (18%). At the Si and Ge of a channel, its barriers counted from H₂ in the gas were on average 0.33 eV too low (21%), and its energies to free an H atom 0.48 eV too high (18%). Some of the measured barriers count from H₂ dissolved in the oxide, which could move that first error by 0.1 eV (6%) either way. Those are all in Si, SiGe, SiC or SiO₂, and no other material's, passivant's or step's energy was checked."], "members": [{"member": "25%: a vacancy of O, with amorphous InGa₃Zn₂O₈", "note": "In HSE06 and r²SCAN the start's H₂ is stretched, so it is bound to the site and not free.", "HISS": 1.35, "RPBE": 1.01}, {"member": "50%: a vacancy of O, with amorphous InGaZnO₄", "note": "The two paths differ in whether Ga10–O107 changes, so some of the functionals' spread may come from that.", "HSE06": 1.13, "HISS": 1.36, "r²SCAN+rVV10": 1.06, "RPBE": 0.73}, {"member": "75%: a vacancy of O, with amorphous In₃GaZn₂O₈", "note": "The two paths differ in whether In27–O207, Zn49–O99, In13–O231, In27–O240, In32–O233, In36–O181, In36–O222 and Zn53–O99 change, so some of the functionals' spread may come from that.", "HSE06": 1.13, "r²SCAN": 1.16, "r²SCAN+rVV10": 1.16, "RPBE": 1.15}]}, {"quantity": "the reaction energy, in eV", "methods_and_checks": ["Plane-wave PAW DFT, with waves that fade out about a cutoff of 510 eV and end at 561, the one k-point (¼, ¼, ¼) and 0.01 eV of Gaussian smearing. A learned potential proposed each route, and r²SCAN and HSE06 each relaxed its ends and its elastic band, unless a member's note says otherwise. The other hybrids are single points on HSE06's path, and the other functionals on r²SCAN's. Each member has its own lowest route, so the partner atoms can differ, as well as what the series changes. A route has a start and an end. Each is this route's own local minimum, with the reactants or the products side by side, and their lowest form can lie well under it. A site alone was relaxed once from the clean stack's structure, with no search for lower forms. Against 10 measured activation energies of H₂'s reaction with dangling bonds and of the H's loss, with zero-point terms, HSE06 was 0.35 eV off on average (16% of their size). That missed our marks, but beat predicting no change between like cases. The others' mean misses were: HISS 0.36 eV (17%), r²SCAN 0.39 eV (18%). At the Si and Ge of a channel, its barriers counted from H₂ in the gas were on average 0.33 eV too low (21%), and its energies to free an H atom 0.48 eV too high (18%). Some of the measured barriers count from H₂ dissolved in the oxide, which could move that first error by 0.1 eV (6%) either way. Those are all in Si, SiGe, SiC or SiO₂, and no other material's, passivant's or step's energy was checked."], "members": [{"member": "25%: a vacancy of O, with amorphous InGa₃Zn₂O₈", "note": "In HSE06 and r²SCAN the start's H₂ is stretched, so it is bound to the site and not free.", "HSE06": -0.78, "HISS": -0.9, "r²SCAN": -0.79, "r²SCAN+rVV10": -0.78, "RPBE": -0.56}, {"member": "50%: a vacancy of O, with amorphous InGaZnO₄", "note": "The two paths differ in whether Ga10–O107 changes, so some of the functionals' spread may come from that.", "HSE06": -0.55, "HISS": -0.74, "r²SCAN": -0.57, "r²SCAN+rVV10": -0.55, "RPBE": -0.15}, {"member": "75%: a vacancy of O, with amorphous In₃GaZn₂O₈", "note": "The two paths differ in whether In27–O207, Zn49–O99, In13–O231, In27–O240, In32–O233, In36–O181, In36–O222 and Zn53–O99 change, so some of the functionals' spread may come from that.", "HSE06": -0.45, "HISS": -0.5, "r²SCAN": -0.53, "r²SCAN+rVV10": -0.51, "RPBE": -0.41}], "agreement": {"margin": 0.05, "all methods": {"on_each_member's_sign": {"agree": 3, "disagree": 0}, "on_each_pair's_order": {"agree": 2, "disagree": 1}}, "HISS against HSE06": {"on_each_member's_sign": {"agree": 3, "disagree": 0}, "on_each_pair's_order": {"agree": 3, "disagree": 0}, "mean_difference": -0.12, "mean_absolute_difference_as_percent_of_the_mean_size": 20.2, "mean_absolute_difference_in_changes_between_members_as_percent_of_their_mean_size": 42.4}, "r²SCAN against HSE06": {"on_each_member's_sign": {"agree": 3, "disagree": 0}, "on_each_pair's_order": {"agree": 2, "disagree": 0, "too_close_to_tell": 1}, "mean_difference": -0.0367, "mean_absolute_difference_as_percent_of_the_mean_size": 6.2, "mean_absolute_difference_in_changes_between_members_as_percent_of_their_mean_size": 21.2}, "r²SCAN+rVV10 against HSE06": {"on_each_member's_sign": {"agree": 3, "disagree": 0}, "on_each_pair's_order": {"agree": 2, "disagree": 0, "too_close_to_tell": 1}, "mean_difference": -0.02, "mean_absolute_difference_as_percent_of_the_mean_size": 3.4, "mean_absolute_difference_in_changes_between_members_as_percent_of_their_mean_size": 18.2}, "RPBE against HSE06": {"on_each_member's_sign": {"agree": 3, "disagree": 0}, "on_each_pair's_order": {"agree": 2, "disagree": 1}, "mean_difference": 0.22, "mean_absolute_difference_as_percent_of_the_mean_size": 37.1, "mean_absolute_difference_in_changes_between_members_as_percent_of_their_mean_size": 109.1}}}, {"quantity": "the top's height over the separated reactants, with the site neutral, any molecule in the gas and any carrier at the band edge of the material that each member names, in eV", "methods_and_checks": ["Plane-wave PAW DFT, with waves that fade out about a cutoff of 510 eV and end at 561, the one k-point (¼, ¼, ¼) and 0.01 eV of Gaussian smearing. A learned potential proposed each route, and r²SCAN and HSE06 each relaxed its ends and its elastic band, unless a member's note says otherwise. The other hybrids are single points on HSE06's path, and the other functionals on r²SCAN's. Each member has its own lowest route, so the partner atoms can differ, as well as what the series changes. A route has a start and an end. Each is this route's own local minimum, with the reactants or the products side by side, and their lowest form can lie well under it. A site alone was relaxed once from the clean stack's structure, with no search for lower forms. Against 10 measured activation energies of H₂'s reaction with dangling bonds and of the H's loss, with zero-point terms, HSE06 was 0.35 eV off on average (16% of their size). That missed our marks, but beat predicting no change between like cases. The others' mean misses were: HISS 0.36 eV (17%), r²SCAN 0.39 eV (18%). At the Si and Ge of a channel, its barriers counted from H₂ in the gas were on average 0.33 eV too low (21%), and its energies to free an H atom 0.48 eV too high (18%). Some of the measured barriers count from H₂ dissolved in the oxide, which could move that first error by 0.1 eV (6%) either way. Those are all in Si, SiGe, SiC or SiO₂, and no other material's, passivant's or step's energy was checked."], "members": [{"member": "25%: a vacancy of O, with amorphous InGa₃Zn₂O₈", "note": "In HSE06 and r²SCAN the start's H₂ is stretched, so it is bound to the site and not free.", "HSE06": 1.52, "HISS": 1.46, "r²SCAN": 1.37, "r²SCAN+rVV10": 1.26, "RPBE": 1.99}, {"member": "50%: a vacancy of O, with amorphous InGaZnO₄", "note": "The two paths differ in whether Ga10–O107 changes, so some of the functionals' spread may come from that."}, {"member": "75%: a vacancy of O, with amorphous In₃GaZn₂O₈", "note": "The two paths differ in whether In27–O207, Zn49–O99, In13–O231, In27–O240, In32–O233, In36–O181, In36–O222 and Zn53–O99 change, so some of the functionals' spread may come from that."}]}]}